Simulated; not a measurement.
{"defect": "a vacancy of O", "place": "3.5 Å into the amorphous HfO₂ from interface 2, the lower (001) face of Ge under HfO₂", "stack": "HfO₂ on Ge(001)", "series": ["the O vacancy in a stack of HfO₂ on Ge(001), by its depth at interface 2, the lower (001) face of Ge under HfO₂"], "model": "The clean cell has 215 atoms and is 11.4 × 11.4 Å in the plane. It repeats 15 Å of Ge and 13 Å of amorphous HfO₂, with no vacuum. The cell is a periodic stack of 15 Å of Ge(001), at its own r²SCAN lattice in the plane, and 13 Å of amorphous HfO₂, of about 10.0 g/cm³. The channel's two faces have 24 Ge–O and 4 Ge–H bonds, and 2 Ge–Ge between their own atoms. The film has just enough oxygen to close every shell. The learned potentials NEP89 and PET-MAD melted the film and cooled it over about 160 ps, with restraints that kept the faces' chosen bonds, the layers and a small dipole, and kept it from crystallising. It was chosen from several such quenches for a clean gap and a weak field in the channel, in r²SCAN. r²SCAN made and undid 12 defects in it, to let it settle, and relaxed its atoms and its period. A real interface has many local structures, and this is only one model.", "method": "Plane-wave PAW DFT in our DFT code, with waves that fade out about a cutoff of 510 eV and end at 561, the one k-point (¼, ¼, ¼) and 0.01 eV of Gaussian smearing. The meta-GGA r²SCAN and the screened hybrid HSE06 each relaxed all the atoms, at a fixed lattice. The learned potential PET-MAD, which knows no charge, relaxed 34 starts near this site and proposed 6 forms. Rough neutral single points, and then the relaxed states' orbitals, suggested which charges could be stable with the Fermi level between about -1.6 and 2.5 eV on HSE06's scale below. No charge past ±4 was tried, nor past ±2 in a cell that differs from the clean one only by an O atom or an added H. r²SCAN relaxed the likeliest forms, and some that were built by rule, with the charge +2, +1 or 0. In each charge that it held, it also relaxed any new form among the lowest two that another learned potential found from those forms and 32 or more distortions. That search had two rounds, whose starts and forms are counted together, repeats included. The second had more and other distortions, and handed up to twice as many forms to r²SCAN. HSE06 relaxed the lowest of them and further starts, with the charge +2 or 0. Each charge's lowest state was then solved again, in every functional, with a free spin and a search for lower electronic states. A charge counts only if it stays at the defect. Its periodic images are removed by this study's own solution of Komsa and Pasquarello's model, with a Gaussian charge and a fitted dipole between layers of calculated permittivity, lined up at the far atoms. As a check, HSE06 relaxed each state again in a cell of twice the area, without that search. A layer's band edges are calculated apart, in the same functional on a k-mesh, and lined up by the potential at its inner atoms. They are the bulk material's, and lack a thin layer's confinement, though a monolayer's are those of the lone sheet. A crystal's have r²SCAN's shift from spin–orbit coupling, which nothing else has, and a glass's lie in the tails of its bands. No energy has vibrations or temperature.", "known_errors": "Against 10 measured levels of dangling bonds at Si and SiC under SiO₂, HSE06 was 0.58 eV off on average (28% of the gap). That failed our check, as it did no better between like cases than predicting no change. On Si its +1/0 levels were on average 0.31 eV too low (28%), and its 0/−1 levels 0.13 eV too high (12%). On SiC those of a C adatom over a second-layer C, which may not be the measured centre, were 2.01 eV too high (62%). Against 46 measured levels of main-group defects in bulk crystals, placed in the middle of such stacks' channels, HSE06 gave a value for 43, and was 0.13 eV off on average (7% of the gap). That missed our marks, but beat predicting no change between like cases. Against 24 measured levels of transition metals placed likewise, HSE06 was 0.18 eV off on average (13% of the gap). That passed our check. Against 9 measured levels in insulators, which are less surely assigned, HSE06 gave a value for 7, and was 0.54 eV off on average (8% of the insulator's calculated gap), mostly too low. That missed our marks, but beat predicting no change between like cases. Against 36 measured valence offsets at insulators, HSE06 was 0.73 eV off on average (36% of their size), mostly too low. That missed our marks, but beat predicting no change between like cases. HSE06's isotropic hyperfine couplings were a median of 22% from 9 measured ones. That missed our marks, but beat predicting no change between like cases. This stack's HSE06 barrier for holes from Ge into amorphous HfO₂, as a mean over its interfaces, is 0.86 eV (32%) under the median of 6 laboratories' measurements, which span 0.6 eV. This stack's HSE06 barrier for electrons from Ge into amorphous HfO₂, as a mean over its interfaces, is 1.05 eV (53%) over the median of 3 laboratories' measurements. A 4×4 k-mesh moved r²SCAN's formation energies of seven defects by up to 0.03 eV (about 1%) in a stack on Si that is 12 Å wide, and a Si vacancy's by 0.18 eV (about 5%) in one of 11 Å. The search for forms had one round unless the method says two, and it can miss a lower one, above all in a glass. After one round, a harder search put some charge over 0.1 eV lower in r²SCAN in 18 of 70 random defects, by 0.55 eV on average (19% of those formation energies) and up to 1.3. After two, a third round did so in 8 of 50 others, by 0.47 eV on average (23% of those formation energies) and up to 1.0. A state with fewer than two unpaired electrons had our DFT code's light search for lower electronic states, and its standard one lowered none of 180 such states. In 139 defects, VASP's r²SCAN levels on the same structures differed by 0.02 eV on average (0.8% of the first layer's HSE06 gap).", "notes": ["In HSE06's charge 0 every held start rebonded, so that the defect left the site at which it was made, or spread into the glass. A level to a charge that stayed includes that rearrangement, which needn't be undone when the carrier returns.", "No vacancy was annealed. An ionic glass can close up around an ionised one, so charge +2 may reach lower forms, which would raise its levels. In two bulk cells of amorphous IGZO, anneals gained 0.5 to 0.9 eV, though much of that may have been the glass's own ageing.", "The defect may have further levels in its own layer's wider gap, since a charge whose orbital lies in the bands of Ge can't be kept on it here."], "conventions": "Edges, levels and orbitals count from each functional's own valence edge of Ge, where that layer comes nearest to the defect. A formation energy has the Fermi level there, and exchanges atoms with O₂ molecules. Atoms keep their numbers in the clean stack. The near atoms' places count from the defect's centre, with z across the layers. Each is at its periodic image nearest that, so a bond may cross the cell's edge. An IAO charge is an atom's charge in our DFT code's intrinsic atomic orbitals. A distortion includes any shift of whole layers against each other, which so small a cell can exaggerate.", "the_site_in_the_clean_stack_in_HSE06": {"atoms": [{"atom": "O138", "bonds_angstrom": ["Hf 2.027", "Hf 2.064", "Hf 2.121"], "bond_angles_degrees": [108.1, 114.8, 127.2], "iao_charge": -0.77}], "distances_between_its_neighbours_angstrom": [3.36, 3.53, 3.66]}, "band_edges_eV": {"HSE06": {"Ge": {"valence": 0.0, "conduction": 0.67}, "amorphous HfO₂": {"valence": -1.76, "conduction": 3.79}}, "HISS": {"Ge": {"valence": 0.0, "conduction": 0.93}, "amorphous HfO₂": {"valence": -2.07, "conduction": 4.28}}, "TASK": {"Ge": {"valence": 0.0, "conduction": 0.73}, "amorphous HfO₂": {"valence": -1.33, "conduction": 3.98}}, "r²SCAN": {"Ge": {"valence": 0.0, "conduction": 0.26}, "amorphous HfO₂": {"valence": -1.23, "conduction": 3.21}}, "G₀W₀ from HSE06, in the bulk crystal, on HSE06's scale, with no like correction to the defect's levels": {"known_error": "G₀W₀'s edges aren't shown to be better than the hybrids'.", "Ge": {"valence": -0.51, "conduction": 0.27}}}, "lowest held charges as the Fermi level rises through the gap of Ge": {"HSE06": ["+2", "0"], "HISS": ["+2", "0"], "TASK": ["+2", "0"], "r²SCAN": ["+2"]}, "charge_transition_levels": [{"charges": "+2/0", "eV": {"HSE06": 0.51, "HISS": 0.69, "TASK": 0.46}, "against Ge": {"in the gap": ["HSE06", "HISS", "TASK"]}, "in_HSE06": {"both_charges_can_be_the_lowest": true, "mass_weighted_distortion_angstrom_root_u": 13.1, "note": "The two charges differ in their bonds, so the distortion and any relaxation energy include that rebonding, which may have a barrier.", "from the edges of Ge, eV": {"over_valence": 0.51, "under_conduction": 0.15}, "from the edges of amorphous HfO₂, eV": {"over_valence": 2.27, "under_conduction": 3.28}, "eV in a cell of twice the area": 0.54}}], "charge_states": [{"charge": "+2", "formation_energy_eV": {"HSE06": 2.22, "HISS": 2.17, "r²SCAN": 2.9}, "in_HSE06": {"net_spin_moment_mu_B": 0, "atoms": [{"atom": "Hf163", "bonds_angstrom": {"O165": 1.952, "O171": 2.014, "O184": 2.072, "O187": 2.124, "O207": 2.156, "O201": 2.178}, "iao_charge": 1.5, "iao_charge_in_the_clean_stack": 1.51}, {"atom": "Hf182", "bonds_angstrom": {"O104": 1.933, "O168": 2.016, "O161": 2.034, "O141": 2.046, "O109": 2.18}, "iao_charge": 1.57, "iao_charge_in_the_clean_stack": 1.59}, {"atom": "Hf142", "bonds_angstrom": {"O184": 1.984, "O212": 2.06, "O176": 2.078, "O111": 2.108, "O101": 2.195, "O109": 2.251}, "iao_charge": 1.58, "iao_charge_in_the_clean_stack": 1.58}], "distances_across_the_defect_angstrom": {"Hf163–Hf182": 3.82, "Hf163–Hf142": 3.85, "Hf182–Hf142": 4.02}, "new_bonds_angstrom": {"Hf112–O215": 2.4}, "largest_move_of_a_host_atom_angstrom": {"within 5 Å": 0.76, "beyond": 0.37}, "included_correction_for_periodic_images_eV": 0.17, "near_atoms_angstrom": {"O184": [1.82, -0.49, -0.62], "O168": [-1.91, -0.13, 0.82], "Hf163": [0.57, 0.34, -2.05], "Hf182": [-0.87, 1.54, 1.28], "O109": [0.68, 0.24, 2.1], "Hf142": [1.85, -1.42, 1.13], "O141": [0.38, 2.8, 0.27], "O111": [0.48, -2.82, 0.33], "O171": [-0.47, 2.05, -2.26], "O187": [-1.29, -0.13, -2.97], "O201": [2.16, 1.79, -1.71], "O161": [-2.2, 2.44, 0.04], "O207": [0.73, -1.68, -2.79], "Hf149": [-2.99, -1.79, 1.05], "O132": [-1.61, -3.04, -1.71], "O212": [3.73, -0.59, 1.11], "Ge7": [1.15, 0.08, 3.82], "O104": [-1.3, 2.41, 2.95], "O165": [1.32, 0.66, -3.82], "O101": [2.17, -1.39, 3.3], "O176": [2.98, -2.94, 0.29]}}, "change of HSE06's formation energy in a cell of twice the area, eV": -0.06}, {"charge": "0", "formation_energy_eV": {"HSE06": 3.24, "HISS": 3.56}, "in_HSE06": {"net_spin_moment_mu_B": 0, "atoms": [{"atom": "Hf163", "bonds_angstrom": {"O165": 2.059, "O171": 2.075, "O184": 2.133, "O109": 2.154, "O187": 2.157, "O201": 2.172, "O207": 2.213}, "iao_charge": 1.54, "iao_charge_in_the_clean_stack": 1.51}, {"atom": "Hf182", "bonds_angstrom": {"O161": 1.983, "O104": 1.997, "O168": 2.005, "O109": 2.051, "O141": 2.208, "Ge7": 3.225}, "iao_charge": 1.53, "iao_charge_in_the_clean_stack": 1.59}, {"atom": "Hf142", "bonds_angstrom": {"O111": 2.052, "O184": 2.074, "O109": 2.074, "O212": 2.123, "O176": 2.135, "O101": 2.203}, "iao_charge": 1.53, "iao_charge_in_the_clean_stack": 1.58}, {"atom": "Ge7", "bonds_angstrom": {"O101": 1.986, "Ge12": 2.483, "Ge15": 2.567, "Hf182": 3.225}, "bond_angles_degrees": [93.8, 98.2, 111.9, 112.2, 115.2, 120.7], "iao_charge": 0.18, "iao_charge_in_the_clean_stack": 0.88}, {"atom": "O109", "bonds_angstrom": {"Hf182": 2.051, "Hf142": 2.074, "Hf163": 2.154}, "bond_angles_degrees": [105.7, 120.4, 132.7], "iao_charge": -0.79, "iao_charge_in_the_clean_stack": -0.8}], "distances_across_the_defect_angstrom": {"Hf163–Hf142": 3.37, "Hf163–Hf182": 3.65, "Hf182–Hf142": 3.78}, "new_bonds_angstrom": {"Ge7–Hf182": 3.22, "O109–Hf163": 2.15}, "broken_bonds_angstrom": {"Ge7–O109": 3.4}, "largest_move_of_a_host_atom_angstrom": {"within 5 Å": 2.09, "beyond": 0.18}, "included_correction_for_periodic_images_eV": -0.03, "near_atoms_angstrom": {"O109": [0.28, 0.1, 0.28], "Hf163": [0.6, 0.25, -1.84], "Hf182": [-0.91, 1.46, 1.25], "Hf142": [1.65, -1.3, 0.96], "O184": [2.23, -0.82, -0.97], "O168": [-2.3, 0.01, 1.31], "O111": [0.4, -2.78, 0.28], "O141": [0.41, 2.97, 0.33], "O171": [-0.41, 2.02, -2.23], "O187": [-1.25, -0.16, -2.88], "O201": [2.17, 1.72, -1.56], "O161": [-2.14, 2.38, 0.0], "O207": [0.76, -1.73, -2.82], "Hf149": [-3.09, -1.78, 1.12], "Ge7": [0.95, 0.28, 3.61], "O212": [3.61, -0.52, 1.13], "O132": [-1.56, -3.13, -1.8], "O101": [1.98, -1.35, 3.13], "O165": [1.36, 0.63, -3.72], "O104": [-1.2, 2.47, 2.95], "O176": [2.87, -2.95, 0.36], "Ge12": [-0.38, -0.88, 5.36], "Ge15": [2.28, 1.85, 5.13]}}, "change of HSE06's formation energy in a cell of twice the area, eV": 0.0}], "to_add_to_HSE06's_formation_energies_eV": {"with O from amorphous HfO₂ that is in equilibrium with the element Hf": -5.2}, "charges_tried_and_not_held": {"r²SCAN": {"+1": "an electron lay in the stack's own empty states, wholly or in part", "0": "an electron lay in the stack's own empty states, wholly or in part"}}, "agreement_of_the_functionals": {"formation_energies_of_one_sign": "2 of 2"}, "run_times": ["r²SCAN relaxation in our DFT code (215 atoms): 202 s on 16 vCPUs (AMD EPYC).", "search of the defect's forms with the learned potential PET-MAD, 2 runs (214 atoms): 161 to 249 s each on 16 vCPUs (AMD EPYC).", "r²SCAN single point with a search for lower states in our DFT code (215 atoms): 225 s on 32 vCPUs (AMD EPYC).", "r²SCAN rough single points on the proposed forms in our DFT code (214 atoms): 207 s on 16 vCPUs (AMD EPYC 9755).", "r²SCAN relaxation in our DFT code, 8 runs (214 to 215 atoms): 14 to 25 s each on one H100.", "relaxations with a learned potential, and not DFT, 2 runs (214 atoms): 10 to 12 s each on one shared H100.", "r²SCAN single point with a search for lower states in our DFT code (214 atoms): 19 s on one H100.", "HSE06 relaxation in our DFT code (215 atoms): 27 s on one H200.", "HSE06 single point with a search for lower states in our DFT code (215 atoms): 64 s on one H200.", "HSE06 relaxation in our DFT code, 5 runs (214 to 430 atoms): 23 to 79 s each on one H100.", "HSE06 single point with a search for lower states in our DFT code, 2 runs (214 atoms): 67 to 68 s each on one H100.", "HISS single point with a search for lower states in our DFT code, 2 runs (214 atoms): 84 to 85 s each on one H100.", "HISS single point with a search for lower states in our DFT code (215 atoms): 97 s on one H200.", "TASK single point with a search for lower states in our DFT code, 2 runs (214 atoms): 19 s each on one H100.", "TASK single point with a search for lower states in our DFT code (215 atoms): 187 s on 32 vCPUs (AMD EPYC)."]}